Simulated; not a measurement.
{"material": "amorphous Sc₀.₈Ba₀.₂O₁.₄ on 4H-SiC", "family": "amorphous insulators on GaN and silicon carbide", "design": {"channel": "4H-SiC", "host": "Sc", "guest": "Ba", "share": 0.2, "nitrogen": 0}, "what": "one periodic stack of amorphous Sc₀.₈Ba₀.₂O₁.₄ and 4H-SiC(0001), with two interfaces", "formula": "Ba8Sc32C120H24O68Si120", "method": "Quenched from the melt with the learned potential PET-MAD, and partly relaxed in r²SCAN with the channel's inner planes held. The barriers use this stack's line-up, HSE06 edges for the channel, and dielectric-dependent PBE0 edges for the vibrating glass. The channel is two mirrored halves, whose backs are capped with hydrogen and face each other across a gap.", "check_against_measurements": {"summary": "Barriers for holes were compared with 18 photoemission values from three groups, mostly of simple oxides on GaN. A change of insulator within one group's values was 0.63 eV off, against 1.03 eV for predicting no change, but among the metal oxides alone it was hardly better than predicting no change. Barriers for electrons failed the same check (1.6 eV off, no better than no change), and oxynitrides, the interface's own dipole and the other properties are unchecked.", "properties": {"barrier for holes": {"bar": "missed, with an error in a change of 0.63 eV, where 0.5 was allowed and predicting no change gives 1.03", "least_change_taken_as_resolved": "0.65 eV"}}, "failed": {"barrier for electrons": "an error in a change of 1.63 eV, against a bar of 0.50 and 1.60 for predicting no change"}}, "known_limit": "Against 12 measured cases on GaN and SiC, ten of this method's conduction edges were within about 0.8 eV, as often high as low. MgO's was about 3 eV too low, and that of an oxide of Al and Ti 1.5 eV too high. So a change in the barrier for electrons between insulators was no better than predicting none.", "caveats": ["By our own rule, a cell is partly crystallised if its cations' strongest Bragg peak is over half a perfect crystal's. Glassy ones have 0.15 to 0.4 of it, and some lie between.", "The hybrid's gaps of these glasses can miss those of real films by about 2 eV either way. Silica's is 9.9 eV against a measured 8.9 (Afanas'ev and Stesmans, 2000), and MgO's barriers on GaN are 2.3 eV for holes and 0.1 for electrons, against a measured 1.2 and 2.8 (Supardan and colleagues, 2019)."], "quench_ps": 13.8, "partly_crystallised": false, "strongest_bragg_peak_of_the_cations": 0.2, "barriers_ev": {"electrons": 0.991, "holes": 1.478}, "r2scan_gap_at_one_k_point_ev": 1.976, "largest_force_left_ev_angstrom": 0.135, "structure_from_learned_potential": {"lattice_angstrom": [[9.228, 5.328, 0.0], [-9.228, 5.328, 0.0], [0.0, 0.0, 48.889]], "sites_fractional": [["Si", 0.0002, 0.5017, 0.5606], ["Si", 0.168, 0.8379, 0.5635], ["Si", 0.0022, 0.0039, 0.561], ["Si", 0.1657, 0.333, 0.561], ["Si", 0.3338, 0.6696, 0.5536], ["Si", 0.3355, 0.1709, 0.5615], ["Si", 0.5055, 0.5049, 0.5615], ["Si", 0.6699, 0.8358, 0.5604], ["Si", 0.5015, 0.0083, 0.5625], ["Si", 0.6697, 0.3391, 0.561], ["Si", 0.8351, 0.6722, 0.5613], ["Si", 0.8348, 0.1715, 0.5601], ["C", 0.1668, 0.6696, 0.5481], ["C", 0.3342, 0.0032, 0.5487], ["C", 0.1689, 0.1697, 0.5477], ["C", 0.3351, 0.5016, 0.5486], ["C", 0.5017, 0.8382, 0.5488], ["C", 0.502, 0.3373, 0.5481], ["C", 0.6679, 0.6698, 0.5474], ["C", 0.8342, 0.0034, 0.5477], ["C", 0.668, 0.171, 0.5478], ["C", 0.8357, 0.5047, 0.5479], ["C", 0.0022, 0.8369, 0.5484], ["C", 0.0021, 0.3366, 0.5475], ["Si", 0.1659, 0.6674, 0.5086], ["Si", 0.3332, 0.0009, 0.5099], ["Si", 0.1668, 0.1666, 0.5093], ["Si", 0.3336, 0.4994, 0.5087], ["Si", 0.5009, 0.8351, 0.5087], ["Si", 0.5005, 0.3338, 0.5094], ["Si", 0.6674, 0.667, 0.5091], ["Si", 0.8338, 0.0005, 0.5092], ["Si", 0.6666, 0.1677, 0.5093], ["Si", 0.8333, 0.5005, 0.5093], ["Si", 0.0006, 0.8343, 0.5097], ["Si", 0.9998, 0.3334, 0.509], ["C", 0.1667, 0.5, 0.4963], ["C", 0.3333, 0.8333, 0.4963], ["C", 0.1667, 1.0, 0.4963], ["C", 0.3333, 0.3333, 0.4963], ["C", 0.5, 0.6667, 0.4963], ["C", 0.5, 0.1667, 0.4963], ["C", 0.6667, 0.5, 0.4963], ["C", 0.8333, 0.8333, 0.4963], ["C", 0.6667, 1.0, 0.4963], ["C", 0.8333, 0.3333, 0.4963], ["C", 0.0, 0.6667, 0.4963], ["C", 0.0, 0.1667, 0.4963], ["Si", 0.1667, 0.5, 0.4575], ["Si", 0.3333, 0.8333, 0.4575], ["Si", 0.1667, 1.0, 0.4575], ["Si", 0.3333, 0.3333, 0.4575], ["Si", 0.5, 0.6667, 0.4575], ["Si", 0.5, 0.1667, 0.4575], ["Si", 0.6667, 0.5, 0.4575], ["Si", 0.8333, 0.8333, 0.4575], ["Si", 0.6667, 1.0, 0.4575], ["Si", 0.8333, 0.3333, 0.4575], ["Si", 0.0, 0.6667, 0.4575], ["Si", 0.0, 0.1667, 0.4575], ["C", 0.1667, 0.6667, 0.4446], ["C", 0.3333, 0.0, 0.4446], ["C", 0.1667, 0.1667, 0.4446], ["C", 0.3333, 0.5, 0.4446], ["C", 0.5, 0.8333, 0.4446], ["C", 0.5, 0.3333, 0.4446], ["C", 0.6667, 0.6667, 0.4446], ["C", 0.8333, 0.0, 0.4446], ["C", 0.6667, 0.1667, 0.4446], ["C", 0.8333, 0.5, 0.4446], ["C", 0.0, 0.8333, 0.4446], ["C", 0.0, 0.3333, 0.4446], ["Si", 0.1667, 0.6667, 0.406], ["Si", 0.3333, 0.0, 0.406], ["Si", 0.1667, 0.1667, 0.406], ["Si", 0.3333, 0.5, 0.406], ["Si", 0.5, 0.8333, 0.406], ["Si", 0.5, 0.3333, 0.406], ["Si", 0.6667, 0.6667, 0.406], ["Si", 0.8333, 0.0, 0.406], ["Si", 0.6667, 0.1667, 0.406], ["Si", 0.8333, 0.5, 0.406], ["Si", 0.0, 0.8333, 0.406], ["Si", 0.0, 0.3333, 0.406], ["C", 1.0, 0.5, 0.3933], ["C", 0.1667, 0.8333, 0.3933], ["C", 0.0, 0.0, 0.3933], ["C", 0.1667, 0.3333, 0.3933], ["C", 0.3333, 0.6667, 0.3933], ["C", 0.3333, 0.1667, 0.3933], ["C", 0.5, 0.5, 0.3933], ["C", 0.6667, 0.8333, 0.3933], ["C", 0.5, 1.0, 0.3933], ["C", 0.6667, 0.3333, 0.3933], ["C", 0.8333, 0.6667, 0.3933], ["C", 0.8333, 0.1667, 0.3933], ["Si", 1.0, 0.5, 0.3545], ["Si", 0.1667, 0.8333, 0.3545], ["Si", 0.0, 0.0, 0.3545], ["Si", 0.1667, 0.3333, 0.3545], ["Si", 0.3333, 0.6667, 0.3545], ["Si", 0.3333, 0.1667, 0.3545], ["Si", 0.5, 0.5, 0.3545], ["Si", 0.6667, 0.8333, 0.3545], ["Si", 0.5, 1.0, 0.3545], ["Si", 0.6667, 0.3333, 0.3545], ["Si", 0.8333, 0.6667, 0.3545], ["Si", 0.8333, 0.1667, 0.3545], ["C", 0.1667, 0.6667, 0.3416], ["C", 0.3333, 0.0, 0.3416], ["C", 0.1667, 0.1667, 0.3416], ["C", 0.3333, 0.5, 0.3416], ["C", 0.5, 0.8333, 0.3416], ["C", 0.5, 0.3333, 0.3416], ["C", 0.6667, 0.6667, 0.3416], ["C", 0.8333, 0.0, 0.3416], ["C", 0.6667, 0.1667, 0.3416], ["C", 0.8333, 0.5, 0.3416], ["C", 0.0, 0.8333, 0.3416], ["C", 0.0, 0.3333, 0.3416], ["H", 0.1667, 0.6667, 0.3197], ["H", 0.3333, 0.0, 0.3197], ["H", 0.1667, 0.1667, 0.3197], ["H", 0.3333, 0.5, 0.3197], ["H", 0.5, 0.8333, 0.3197], ["H", 0.5, 0.3333, 0.3197], ["H", 0.6667, 0.6667, 0.3197], ["H", 0.8333, 0.0, 0.3197], ["H", 0.6667, 0.1667, 0.3197], ["H", 0.8333, 0.5, 0.3197], ["H", 0.0, 0.8333, 0.3197], ["H", 0.0, 0.3333, 0.3197], ["Si", 0.0049, 0.5029, 0.0001], ["Si", 0.1674, 0.8347, 0.9993], ["Si", 0.0022, 0.0033, 0.9982], ["Si", 0.1681, 0.3392, 0.9979], ["Si", 0.3339, 0.6703, 0.0012], ["Si", 0.3311, 0.165, 0.9989], ["Si", 0.501, 0.5036, 0.9982], ["Si", 0.6639, 0.8333, 0.9989], ["Si", 0.4982, 0.999, 0.9993], ["Si", 0.6689, 0.3357, 0.0089], ["Si", 0.8328, 0.6685, 0.9981], ["Si", 0.8367, 0.1719, 0.998], ["C", 0.167, 0.6696, 0.0133], ["C", 0.333, 0.0008, 0.0126], ["C", 0.1679, 0.1712, 0.0116], ["C", 0.335, 0.502, 0.0123], ["C", 0.5002, 0.8361, 0.0134], ["C", 0.4996, 0.3348, 0.012], ["C", 0.6671, 0.6667, 0.012], ["C", 0.8341, 0.0032, 0.0113], ["C", 0.6673, 0.1665, 0.0123], ["C", 0.8366, 0.5035, 0.0129], ["C", 0.9999, 0.8346, 0.0118], ["C", 0.0014, 0.3352, 0.0125], ["Si", 0.167, 0.6675, 0.0516], ["Si", 0.3324, 0.9993, 0.0512], ["Si", 0.1663, 0.1672, 0.0507], ["Si", 0.3336, 0.5003, 0.0511], ["Si", 0.4998, 0.8336, 0.0515], ["Si", 0.4987, 0.3337, 0.052], ["Si", 0.6667, 0.6671, 0.0508], ["Si", 0.834, 0.0007, 0.0505], ["Si", 0.6669, 0.1652, 0.0521], ["Si", 0.835, 0.5019, 0.0522], ["Si", 0.9999, 0.834, 0.0508], ["Si", 0.0009, 0.3332, 0.0511], ["C", 0.1667, 0.5, 0.0643], ["C", 0.3333, 0.8333, 0.0643], ["C", 0.1667, 1.0, 0.0643], ["C", 0.3333, 0.3333, 0.0643], ["C", 0.5, 0.6667, 0.0643], ["C", 0.5, 0.1667, 0.0643], ["C", 0.6667, 0.5, 0.0643], ["C", 0.8333, 0.8333, 0.0643], ["C", 0.6667, 1.0, 0.0643], ["C", 0.8333, 0.3333, 0.0643], ["C", 0.0, 0.6667, 0.0643], ["C", 0.0, 0.1667, 0.0643], ["Si", 0.1667, 0.5, 0.103], ["Si", 0.3333, 0.8333, 0.103], ["Si", 0.1667, 1.0, 0.103], ["Si", 0.3333, 0.3333, 0.103], ["Si", 0.5, 0.6667, 0.103], ["Si", 0.5, 0.1667, 0.103], ["Si", 0.6667, 0.5, 0.103], ["Si", 0.8333, 0.8333, 0.103], ["Si", 0.6667, 1.0, 0.103], ["Si", 0.8333, 0.3333, 0.103], ["Si", 0.0, 0.6667, 0.103], ["Si", 0.0, 0.1667, 0.103], ["C", 0.1667, 0.6667, 0.1159], ["C", 0.3333, 0.0, 0.1159], ["C", 0.1667, 0.1667, 0.1159], ["C", 0.3333, 0.5, 0.1159], ["C", 0.5, 0.8333, 0.1159], ["C", 0.5, 0.3333, 0.1159], ["C", 0.6667, 0.6667, 0.1159], ["C", 0.8333, 0.0, 0.1159], ["C", 0.6667, 0.1667, 0.1159], ["C", 0.8333, 0.5, 0.1159], ["C", 0.0, 0.8333, 0.1159], ["C", 0.0, 0.3333, 0.1159], ["Si", 0.1667, 0.6667, 0.1545], ["Si", 0.3333, 0.0, 0.1545], ["Si", 0.1667, 0.1667, 0.1545], ["Si", 0.3333, 0.5, 0.1545], ["Si", 0.5, 0.8333, 0.1545], ["Si", 0.5, 0.3333, 0.1545], ["Si", 0.6667, 0.6667, 0.1545], ["Si", 0.8333, 0.0, 0.1545], ["Si", 0.6667, 0.1667, 0.1545], ["Si", 0.8333, 0.5, 0.1545], ["Si", 0.0, 0.8333, 0.1545], ["Si", 0.0, 0.3333, 0.1545], ["C", 1.0, 0.5, 0.1673], ["C", 0.1667, 0.8333, 0.1673], ["C", 0.0, 0.0, 0.1673], ["C", 0.1667, 0.3333, 0.1673], ["C", 0.3333, 0.6667, 0.1673], ["C", 0.3333, 0.1667, 0.1673], ["C", 0.5, 0.5, 0.1673], ["C", 0.6667, 0.8333, 0.1673], ["C", 0.5, 1.0, 0.1673], ["C", 0.6667, 0.3333, 0.1673], ["C", 0.8333, 0.6667, 0.1673], ["C", 0.8333, 0.1667, 0.1673], ["Si", 1.0, 0.5, 0.206], ["Si", 0.1667, 0.8333, 0.206], ["Si", 0.0, 0.0, 0.206], ["Si", 0.1667, 0.3333, 0.206], ["Si", 0.3333, 0.6667, 0.206], ["Si", 0.3333, 0.1667, 0.206], ["Si", 0.5, 0.5, 0.206], ["Si", 0.6667, 0.8333, 0.206], ["Si", 0.5, 1.0, 0.206], ["Si", 0.6667, 0.3333, 0.206], ["Si", 0.8333, 0.6667, 0.206], ["Si", 0.8333, 0.1667, 0.206], ["C", 0.1667, 0.6667, 0.2189], ["C", 0.3333, 0.0, 0.2189], ["C", 0.1667, 0.1667, 0.2189], ["C", 0.3333, 0.5, 0.2189], ["C", 0.5, 0.8333, 0.2189], ["C", 0.5, 0.3333, 0.2189], ["C", 0.6667, 0.6667, 0.2189], ["C", 0.8333, 0.0, 0.2189], ["C", 0.6667, 0.1667, 0.2189], ["C", 0.8333, 0.5, 0.2189], ["C", 0.0, 0.8333, 0.2189], ["C", 0.0, 0.3333, 0.2189], ["H", 0.1667, 0.6667, 0.2408], ["H", 0.3333, 0.0, 0.2408], ["H", 0.1667, 0.1667, 0.2408], ["H", 0.3333, 0.5, 0.2408], ["H", 0.5, 0.8333, 0.2408], ["H", 0.5, 0.3333, 0.2408], ["H", 0.6667, 0.6667, 0.2408], ["H", 0.8333, 0.0, 0.2408], ["H", 0.6667, 0.1667, 0.2408], ["H", 0.8333, 0.5, 0.2408], ["H", 0.0, 0.8333, 0.2408], ["H", 0.0, 0.3333, 0.2408], ["Sc", 0.7429, 0.562, 0.6791], ["O", 0.3295, 0.6736, 0.9677], ["O", 0.8059, 0.8597, 0.6462], ["Sc", 0.5003, 0.3446, 0.6216], ["O", 0.1933, 0.49, 0.76], ["O", 0.8263, 0.6703, 0.5945], ["O", 0.4252, 0.8155, 0.6831], ["O", 0.1728, 0.8337, 0.965], ["O", 0.5323, 0.1988, 0.6444], ["O", 0.3526, 0.0011, 0.9178], ["Sc", 0.7886, 0.0911, 0.7284], ["Sc", 0.1718, 0.1646, 0.6213], ["O", 0.3353, 0.3236, 0.6436], ["O", 0.8599, 0.3615, 0.6397], ["Sc", 0.5304, 0.7966, 0.7658], ["O", 0.05, 0.9509, 0.8078], ["Ba", 0.8054, 0.917, 0.9291], ["Sc", 0.6712, 0.1773, 0.6202], ["O", 0.6727, 0.3452, 0.5947], ["O", 0.5642, 0.632, 0.7603], ["O", 0.7146, 0.6565, 0.7099], ["O", 0.6799, 0.5202, 0.6388], ["Sc", 0.1632, 0.6258, 0.7397], ["O", 0.1682, 0.704, 0.9143], ["Sc", 0.6503, 0.6795, 0.6227], ["Sc", 0.1722, 0.3569, 0.7275], ["O", 0.2119, 0.4462, 0.9088], ["O", 0.5676, 0.2878, 0.8896], ["O", 0.7998, 0.4158, 0.6957], ["Sc", 0.1206, 0.2481, 0.8907], ["O", 0.0027, 0.0171, 0.5942], ["O", 0.1188, 0.2098, 0.8506], ["Sc", 0.9788, 0.0409, 0.6726], ["O", 0.0189, 0.8387, 0.9167], ["O", 0.3345, 0.1617, 0.9659], ["Sc", 0.3313, 0.5975, 0.6752], ["O", 0.6243, 0.3824, 0.7497], ["O", 0.436, 0.7288, 0.9171], ["Sc", 0.0358, 0.3675, 0.6209], ["O", 0.1128, 0.1837, 0.7007], ["Ba", 0.8163, 0.4318, 0.8724], ["O", 0.3304, 0.3268, 0.7487], ["Sc", 0.9904, 0.4881, 0.6737], ["O", 0.6496, 0.8233, 0.9666], ["Sc", 0.9818, 0.3416, 0.9387], ["Sc", 0.1066, 0.8043, 0.8803], ["Sc", 0.4311, 0.238, 0.768], ["O", 0.4556, 0.7622, 0.803], ["O", 0.6244, 0.1193, 0.7169], ["Sc", 0.8183, 0.4086, 0.7369], ["O", 0.1979, 0.6963, 0.859], ["O", 0.1589, 0.5166, 0.6483], ["Ba", 0.2936, 0.906, 0.6419], ["O", 0.8367, 0.6534, 0.9652], ["O", 0.1445, 0.5368, 0.7033], ["Sc", 0.6295, 0.8716, 0.6701], ["O", 0.0008, 0.5016, 0.5939], ["O", 0.5138, 0.0212, 0.5952], ["O", 0.6782, 0.0246, 0.6422], ["O", 0.9303, 0.2957, 0.7351], ["Sc", 0.8708, 0.5489, 0.6209], ["Ba", 0.8472, 0.8595, 0.8352], ["Sc", 0.2027, 0.114, 0.8285], ["O", 0.9982, 0.1722, 0.6399], ["Sc", 0.3549, 0.5356, 0.9438], ["O", 0.2247, 0.1608, 0.9083], ["O", 0.1678, 0.8278, 0.5958], ["O", 0.8383, 0.1787, 0.5939], ["O", 0.1554, 0.0487, 0.6554], ["O", 0.376, 0.0918, 0.6946], ["Ba", 0.2747, 0.8389, 0.8116], ["O", 0.0085, 0.5101, 0.9671], ["Ba", 0.5953, 0.2739, 0.942], ["O", 0.5179, 0.6713, 0.652], ["Ba", 0.8568, 0.7914, 0.7502], ["O", 0.7337, 0.9546, 0.7591], ["O", 0.4887, 0.4907, 0.9648], ["Sc", 0.5253, 0.4917, 0.7279], ["O", 0.511, 0.5109, 0.5947], ["Sc", 0.2703, 0.6383, 0.891], ["O", 0.8367, 0.1916, 0.9648], ["O", 0.3686, 0.0401, 0.759], ["Ba", 0.3395, 0.4771, 0.7972], ["Sc", 0.176, 0.012, 0.9399], ["O", 0.4999, 0.0023, 0.9661], ["O", 0.3377, 0.1835, 0.595], ["Sc", 0.5884, 0.228, 0.685], ["Sc", 0.3598, 0.8416, 0.9405], ["O", 0.1681, 0.3616, 0.9642], ["O", 0.9686, 0.6087, 0.7468], ["O", 0.881, 0.4492, 0.9207], ["O", 0.8009, 0.9781, 0.6972], ["Sc", 0.829, 0.0054, 0.6177], ["O", 0.3512, 0.4631, 0.7022], ["O", 0.6744, 0.8359, 0.5937], ["O", 0.9183, 0.7098, 0.8616], ["O", 0.9369, 0.1917, 0.9084], ["Sc", 0.3703, 0.13, 0.8879], ["Sc", 0.4137, 0.9807, 0.7241], ["O", 0.1641, 0.3317, 0.5942], ["O", 0.5394, 0.3817, 0.6901], ["O", 0.2479, 0.9972, 0.8568], ["O", 0.3758, 0.2486, 0.8071], ["Sc", 0.3098, 0.2407, 0.6821], ["Sc", 0.9876, 0.6532, 0.94], ["O", 0.3644, 0.7938, 0.7438], ["O", 0.0153, 0.0062, 0.9649], ["O", 0.9524, 0.6374, 0.6586]]}, "structure_after_r2scan": {"lattice_angstrom": [[9.228, 5.328, 0.0], [-9.228, 5.328, 0.0], [0.0, 0.0, 48.889]], "sites_fractional": [["Si", 0.9989, 0.4987, 0.561], ["Si", 0.1663, 0.8345, 0.563], ["Si", 0.9992, 0.9996, 0.5609], ["Si", 0.1641, 0.3294, 0.5611], ["Si", 0.3322, 0.6667, 0.5538], ["Si", 0.3331, 0.1666, 0.5612], ["Si", 0.5029, 0.501, 0.5616], ["Si", 0.6669, 0.8312, 0.5605], ["Si", 0.4991, 0.0034, 0.5621], ["Si", 0.6678, 0.3353, 0.5611], ["Si", 0.8333, 0.6681, 0.5617], ["Si", 0.8327, 0.1676, 0.5602], ["C", 0.1651, 0.6665, 0.548], ["C", 0.3326, 1.0, 0.5485], ["C", 0.1668, 0.1661, 0.5478], ["C", 0.3333, 0.4987, 0.5486], ["C", 0.5002, 0.8349, 0.5484], ["C", 0.5002, 0.3339, 0.5483], ["C", 0.6664, 0.6662, 0.5477], ["C", 0.8318, 0.9998, 0.5478], ["C", 0.6665, 0.1679, 0.548], ["C", 0.8343, 0.5016, 0.5482], ["C", 0.9999, 0.8334, 0.5485], ["C", 0.0004, 0.3335, 0.5478], ["Si", 0.1657, 0.6667, 0.5087], ["Si", 0.333, 0.0004, 0.5098], ["Si", 0.1663, 0.1659, 0.5093], ["Si", 0.3333, 0.499, 0.5087], ["Si", 0.5004, 0.8343, 0.5087], ["Si", 0.5005, 0.3334, 0.5095], ["Si", 0.6673, 0.6664, 0.5093], ["Si", 0.8333, 0.9997, 0.5093], ["Si", 0.6663, 0.1672, 0.5094], ["Si", 0.8332, 0.5, 0.5095], ["Si", 0.0001, 0.8336, 0.5098], ["Si", 0.9995, 0.3328, 0.5092], ["C", 0.1667, 0.5, 0.4963], ["C", 0.3333, 0.8333, 0.4963], ["C", 0.1667, 1.0, 0.4963], ["C", 0.3333, 0.3333, 0.4963], ["C", 0.5, 0.6667, 0.4963], ["C", 0.5, 0.1667, 0.4963], ["C", 0.6667, 0.5, 0.4963], ["C", 0.8333, 0.8333, 0.4963], ["C", 0.6667, 1.0, 0.4963], ["C", 0.8333, 0.3333, 0.4963], ["C", 0.0, 0.6667, 0.4963], ["C", 0.0, 0.1667, 0.4963], ["Si", 0.1667, 0.5, 0.4575], ["Si", 0.3333, 0.8333, 0.4575], ["Si", 0.1667, 1.0, 0.4575], ["Si", 0.3333, 0.3333, 0.4575], ["Si", 0.5, 0.6667, 0.4575], ["Si", 0.5, 0.1667, 0.4575], ["Si", 0.6667, 0.5, 0.4575], ["Si", 0.8333, 0.8333, 0.4575], ["Si", 0.6667, 1.0, 0.4575], ["Si", 0.8333, 0.3333, 0.4575], ["Si", 0.0, 0.6667, 0.4575], ["Si", 0.0, 0.1667, 0.4575], ["C", 0.1667, 0.6667, 0.4446], ["C", 0.3333, 0.0, 0.4446], ["C", 0.1667, 0.1667, 0.4446], ["C", 0.3333, 0.5, 0.4446], ["C", 0.5, 0.8333, 0.4446], ["C", 0.5, 0.3333, 0.4446], ["C", 0.6667, 0.6667, 0.4446], ["C", 0.8333, 0.0, 0.4446], ["C", 0.6667, 0.1667, 0.4446], ["C", 0.8333, 0.5, 0.4446], ["C", 0.0, 0.8333, 0.4446], ["C", 0.0, 0.3333, 0.4446], ["Si", 0.1667, 0.6667, 0.406], ["Si", 0.3333, 0.0, 0.406], ["Si", 0.1667, 0.1667, 0.406], ["Si", 0.3333, 0.5, 0.406], ["Si", 0.5, 0.8333, 0.406], ["Si", 0.5, 0.3333, 0.406], ["Si", 0.6667, 0.6667, 0.406], ["Si", 0.8333, 0.0, 0.406], ["Si", 0.6667, 0.1667, 0.406], ["Si", 0.8333, 0.5, 0.406], ["Si", 0.0, 0.8333, 0.406], ["Si", 0.0, 0.3333, 0.406], ["C", 1.0, 0.5, 0.3933], ["C", 0.1667, 0.8333, 0.3933], ["C", 0.0, 0.0, 0.3933], ["C", 0.1667, 0.3333, 0.3933], ["C", 0.3333, 0.6667, 0.3933], ["C", 0.3333, 0.1667, 0.3933], ["C", 0.5, 0.5, 0.3933], ["C", 0.6667, 0.8333, 0.3933], ["C", 0.5, 1.0, 0.3933], ["C", 0.6667, 0.3333, 0.3933], ["C", 0.8333, 0.6667, 0.3933], ["C", 0.8333, 0.1667, 0.3933], ["Si", 1.0, 0.5, 0.3545], ["Si", 0.1667, 0.8333, 0.3545], ["Si", 0.0, 0.0, 0.3545], ["Si", 0.1667, 0.3333, 0.3545], ["Si", 0.3333, 0.6667, 0.3545], ["Si", 0.3333, 0.1667, 0.3545], ["Si", 0.5, 0.5, 0.3545], ["Si", 0.6667, 0.8333, 0.3545], ["Si", 0.5, 1.0, 0.3545], ["Si", 0.6667, 0.3333, 0.3545], ["Si", 0.8333, 0.6667, 0.3545], ["Si", 0.8333, 0.1667, 0.3545], ["C", 0.1667, 0.6667, 0.3416], ["C", 0.3333, 0.0, 0.3416], ["C", 0.1667, 0.1667, 0.3416], ["C", 0.3333, 0.5, 0.3416], ["C", 0.5, 0.8333, 0.3416], ["C", 0.5, 0.3333, 0.3416], ["C", 0.6667, 0.6667, 0.3416], ["C", 0.8333, 0.0, 0.3416], ["C", 0.6667, 0.1667, 0.3416], ["C", 0.8333, 0.5, 0.3416], ["C", 0.0, 0.8333, 0.3416], ["C", 0.0, 0.3333, 0.3416], ["H", 0.1667, 0.6667, 0.3197], ["H", 0.3333, 0.0, 0.3197], ["H", 0.1667, 0.1667, 0.3197], ["H", 0.3333, 0.5, 0.3197], ["H", 0.5, 0.8333, 0.3197], ["H", 0.5, 0.3333, 0.3197], ["H", 0.6667, 0.6667, 0.3197], ["H", 0.8333, 0.0, 0.3197], ["H", 0.6667, 0.1667, 0.3197], ["H", 0.8333, 0.5, 0.3197], ["H", 0.0, 0.8333, 0.3197], ["H", 0.0, 0.3333, 0.3197], ["Si", 0.0042, 0.5007, 0.0003], ["Si", 0.1664, 0.8322, 0.9994], ["Si", 0.0013, 0.0009, 0.9982], ["Si", 0.1672, 0.3371, 0.9983], ["Si", 0.3333, 0.6682, 0.0013], ["Si", 0.3301, 0.1626, 0.9989], ["Si", 0.5008, 0.5021, 0.9985], ["Si", 0.6637, 0.8316, 0.9989], ["Si", 0.4968, 0.9963, 0.9994], ["Si", 0.6684, 0.3345, 0.0085], ["Si", 0.8321, 0.667, 0.9985], ["Si", 0.836, 0.1693, 0.9982], ["C", 0.1665, 0.6678, 0.0134], ["C", 0.3322, 0.9989, 0.0127], ["C", 0.1672, 0.1693, 0.0117], ["C", 0.3344, 0.5004, 0.0125], ["C", 0.4999, 0.8342, 0.0134], ["C", 0.4989, 0.3328, 0.012], ["C", 0.6667, 0.6655, 0.0122], ["C", 0.8337, 0.0012, 0.0113], ["C", 0.6665, 0.1651, 0.0122], ["C", 0.836, 0.5018, 0.013], ["C", 0.9996, 0.8331, 0.0119], ["C", 0.0005, 0.3332, 0.0126], ["Si", 0.1669, 0.6671, 0.0516], ["Si", 0.3321, 0.9987, 0.0511], ["Si", 0.1661, 0.1668, 0.0506], ["Si", 0.3336, 0.5002, 0.0511], ["Si", 0.4996, 0.8332, 0.0514], ["Si", 0.4988, 0.3333, 0.0519], ["Si", 0.6666, 0.6669, 0.0508], ["Si", 0.8341, 0.0005, 0.0504], ["Si", 0.6666, 0.1652, 0.052], ["Si", 0.8346, 0.5013, 0.0522], ["Si", 0.9997, 0.8337, 0.0507], ["Si", 0.0007, 0.3328, 0.0511], ["C", 0.1667, 0.5, 0.0643], ["C", 0.3333, 0.8333, 0.0643], ["C", 0.1667, 1.0, 0.0643], ["C", 0.3333, 0.3333, 0.0643], ["C", 0.5, 0.6667, 0.0643], ["C", 0.5, 0.1667, 0.0643], ["C", 0.6667, 0.5, 0.0643], ["C", 0.8333, 0.8333, 0.0643], ["C", 0.6667, 1.0, 0.0643], ["C", 0.8333, 0.3333, 0.0643], ["C", 0.0, 0.6667, 0.0643], ["C", 0.0, 0.1667, 0.0643], ["Si", 0.1667, 0.5, 0.103], ["Si", 0.3333, 0.8333, 0.103], ["Si", 0.1667, 1.0, 0.103], ["Si", 0.3333, 0.3333, 0.103], ["Si", 0.5, 0.6667, 0.103], ["Si", 0.5, 0.1667, 0.103], ["Si", 0.6667, 0.5, 0.103], ["Si", 0.8333, 0.8333, 0.103], ["Si", 0.6667, 1.0, 0.103], ["Si", 0.8333, 0.3333, 0.103], ["Si", 0.0, 0.6667, 0.103], ["Si", 0.0, 0.1667, 0.103], ["C", 0.1667, 0.6667, 0.1159], ["C", 0.3333, 0.0, 0.1159], ["C", 0.1667, 0.1667, 0.1159], ["C", 0.3333, 0.5, 0.1159], ["C", 0.5, 0.8333, 0.1159], ["C", 0.5, 0.3333, 0.1159], ["C", 0.6667, 0.6667, 0.1159], ["C", 0.8333, 0.0, 0.1159], ["C", 0.6667, 0.1667, 0.1159], ["C", 0.8333, 0.5, 0.1159], ["C", 0.0, 0.8333, 0.1159], ["C", 0.0, 0.3333, 0.1159], ["Si", 0.1667, 0.6667, 0.1545], ["Si", 0.3333, 0.0, 0.1545], ["Si", 0.1667, 0.1667, 0.1545], ["Si", 0.3333, 0.5, 0.1545], ["Si", 0.5, 0.8333, 0.1545], ["Si", 0.5, 0.3333, 0.1545], ["Si", 0.6667, 0.6667, 0.1545], ["Si", 0.8333, 0.0, 0.1545], ["Si", 0.6667, 0.1667, 0.1545], ["Si", 0.8333, 0.5, 0.1545], ["Si", 0.0, 0.8333, 0.1545], ["Si", 0.0, 0.3333, 0.1545], ["C", 1.0, 0.5, 0.1673], ["C", 0.1667, 0.8333, 0.1673], ["C", 0.0, 0.0, 0.1673], ["C", 0.1667, 0.3333, 0.1673], ["C", 0.3333, 0.6667, 0.1673], ["C", 0.3333, 0.1667, 0.1673], ["C", 0.5, 0.5, 0.1673], ["C", 0.6667, 0.8333, 0.1673], ["C", 0.5, 1.0, 0.1673], ["C", 0.6667, 0.3333, 0.1673], ["C", 0.8333, 0.6667, 0.1673], ["C", 0.8333, 0.1667, 0.1673], ["Si", 1.0, 0.5, 0.206], ["Si", 0.1667, 0.8333, 0.206], ["Si", 0.0, 0.0, 0.206], ["Si", 0.1667, 0.3333, 0.206], ["Si", 0.3333, 0.6667, 0.206], ["Si", 0.3333, 0.1667, 0.206], ["Si", 0.5, 0.5, 0.206], ["Si", 0.6667, 0.8333, 0.206], ["Si", 0.5, 1.0, 0.206], ["Si", 0.6667, 0.3333, 0.206], ["Si", 0.8333, 0.6667, 0.206], ["Si", 0.8333, 0.1667, 0.206], ["C", 0.1667, 0.6667, 0.2189], ["C", 0.3333, 0.0, 0.2189], ["C", 0.1667, 0.1667, 0.2189], ["C", 0.3333, 0.5, 0.2189], ["C", 0.5, 0.8333, 0.2189], ["C", 0.5, 0.3333, 0.2189], ["C", 0.6667, 0.6667, 0.2189], ["C", 0.8333, 0.0, 0.2189], ["C", 0.6667, 0.1667, 0.2189], ["C", 0.8333, 0.5, 0.2189], ["C", 0.0, 0.8333, 0.2189], ["C", 0.0, 0.3333, 0.2189], ["H", 0.1667, 0.6667, 0.2408], ["H", 0.3333, 0.0, 0.2408], ["H", 0.1667, 0.1667, 0.2408], ["H", 0.3333, 0.5, 0.2408], ["H", 0.5, 0.8333, 0.2408], ["H", 0.5, 0.3333, 0.2408], ["H", 0.6667, 0.6667, 0.2408], ["H", 0.8333, 0.0, 0.2408], ["H", 0.6667, 0.1667, 0.2408], ["H", 0.8333, 0.5, 0.2408], ["H", 0.0, 0.8333, 0.2408], ["H", 0.0, 0.3333, 0.2408], ["Sc", 0.726, 0.5212, 0.6802], ["O", 0.3276, 0.6686, 0.9678], ["O", 0.797, 0.85, 0.6457], ["Sc", 0.4934, 0.3338, 0.6214], ["O", 0.1788, 0.4455, 0.7611], ["O", 0.8224, 0.6616, 0.5951], ["O", 0.41, 0.788, 0.6848], ["O", 0.1703, 0.8286, 0.9652], ["O", 0.5261, 0.1872, 0.6439], ["O", 0.3484, 0.9945, 0.9184], ["Sc", 0.7695, 0.0486, 0.7294], ["Sc", 0.1653, 0.1509, 0.6207], ["O", 0.328, 0.3053, 0.6442], ["O", 0.8533, 0.3466, 0.6394], ["Sc", 0.5162, 0.744, 0.767], ["O", 0.0023, 0.9061, 0.8107], ["Ba", 0.8058, 0.9138, 0.9294], ["Sc", 0.6653, 0.1668, 0.6199], ["O", 0.6701, 0.3385, 0.595], ["O", 0.5546, 0.5807, 0.7636], ["O", 0.7089, 0.6094, 0.713], ["O", 0.6712, 0.5075, 0.6393], ["Sc", 0.1506, 0.5865, 0.7422], ["O", 0.163, 0.6913, 0.9148], ["Sc", 0.6453, 0.6688, 0.6226], ["Sc", 0.1687, 0.3271, 0.7268], ["O", 0.2151, 0.4394, 0.9094], ["O", 0.5588, 0.2609, 0.8881], ["O", 0.787, 0.3762, 0.6958], ["Sc", 0.1242, 0.2453, 0.8899], ["O", 0.9953, 0.0084, 0.5942], ["O", 0.1537, 0.2219, 0.8501], ["Sc", 0.9706, 0.0191, 0.6716], ["O", 0.0149, 0.8288, 0.9166], ["O", 0.3321, 0.157, 0.9659], ["Sc", 0.3241, 0.5707, 0.6762], ["O", 0.5979, 0.3182, 0.7494], ["O", 0.4352, 0.7248, 0.9172], ["Sc", 0.0303, 0.3552, 0.6206], ["O", 0.1093, 0.1582, 0.6996], ["Ba", 0.8176, 0.3899, 0.8734], ["O", 0.3127, 0.282, 0.7478], ["Sc", 0.9809, 0.4628, 0.6743], ["O", 0.65, 0.8214, 0.9666], ["Sc", 0.9812, 0.337, 0.9392], ["Sc", 0.088, 0.7761, 0.8804], ["Sc", 0.3938, 0.1663, 0.764], ["O", 0.4451, 0.7168, 0.8049], ["O", 0.6036, 0.0611, 0.7139], ["Sc", 0.8029, 0.3724, 0.7376], ["O", 0.1928, 0.6787, 0.8592], ["O", 0.1518, 0.4962, 0.6494], ["Ba", 0.2965, 0.8926, 0.6396], ["O", 0.8358, 0.6521, 0.9656], ["O", 0.1305, 0.5011, 0.7049], ["Sc", 0.6218, 0.8566, 0.6706], ["O", 0.9986, 0.4958, 0.5944], ["O", 0.5093, 0.0107, 0.5949], ["O", 0.6684, 0.0142, 0.6436], ["O", 0.9019, 0.2535, 0.7372], ["Sc", 0.8617, 0.5343, 0.6214], ["Ba", 0.7845, 0.7531, 0.8312], ["Sc", 0.1683, 0.0682, 0.8287], ["O", 0.9922, 0.1586, 0.6401], ["Sc", 0.353, 0.5295, 0.9444], ["O", 0.2188, 0.1517, 0.9085], ["O", 0.1649, 0.8228, 0.5953], ["O", 0.8346, 0.1713, 0.5941], ["O", 0.1465, 0.0272, 0.6538], ["O", 0.364, 0.0494, 0.6911], ["Ba", 0.2775, 0.8115, 0.8133], ["O", 0.0083, 0.5062, 0.9673], ["Ba", 0.5864, 0.2568, 0.9409], ["O", 0.5111, 0.6577, 0.6526], ["Ba", 0.8644, 0.7696, 0.7497], ["O", 0.7147, 0.9063, 0.7592], ["O", 0.4884, 0.4882, 0.9652], ["Sc", 0.5157, 0.4484, 0.73], ["O", 0.5058, 0.5026, 0.5949], ["Sc", 0.2689, 0.6294, 0.8916], ["O", 0.8361, 0.1859, 0.9648], ["O", 0.3148, 0.9719, 0.7511], ["Ba", 0.3223, 0.4186, 0.7973], ["Sc", 0.1732, 0.005, 0.9401], ["O", 0.4965, 0.9967, 0.9662], ["O", 0.3336, 0.175, 0.5948], ["Sc", 0.5772, 0.1894, 0.6848], ["Sc", 0.355, 0.8344, 0.9407], ["O", 0.1674, 0.3587, 0.9647], ["O", 0.955, 0.5692, 0.7496], ["O", 0.8747, 0.4387, 0.9218], ["O", 0.7956, 0.9451, 0.6977], ["Sc", 0.8219, 0.9961, 0.6175], ["O", 0.3511, 0.4446, 0.704], ["O", 0.6673, 0.8275, 0.5939], ["O", 0.8975, 0.659, 0.8629], ["O", 0.9371, 0.1961, 0.9066], ["Sc", 0.3568, 0.1125, 0.887], ["Sc", 0.3928, 0.917, 0.7184], ["O", 0.1618, 0.324, 0.5944], ["O", 0.5249, 0.3418, 0.6912], ["O", 0.2241, 0.9665, 0.8579], ["O", 0.3343, 0.1626, 0.8034], ["Sc", 0.3015, 0.2038, 0.6809], ["Sc", 0.9813, 0.6444, 0.9403], ["O", 0.3586, 0.7469, 0.7443], ["O", 0.0131, 0.0019, 0.9649], ["O", 0.938, 0.6112, 0.6605]]}, "definitions": "The barrier for holes is the channel's valence edge less the insulator's, and that for electrons is the insulator's conduction edge less the channel's. By our own rule, the glass's valence edge passes over one filled level for every 20 anions, which in oxides usually puts it 0.2 to 0.7 eV under the highest, and with nitrogen can put it further. Its conduction edge passes over up to as many empty levels that are spread over fewer than ten atoms.", "run_times": ["r²SCAN and HSE06 on the channel's crystal (8 atoms): 8 s on 16 vCPUs (Intel Xeon).", "melt, quench and vibrations of the glass with PET-MAD, 6 runs (108 atoms): 1,109 to 1,247 s each on 4 vCPUs (Intel Xeon).", "r²SCAN relaxation of the glass in the DFT code, 6 runs (108 atoms): 198 to 375 s each on 16 vCPUs (AMD EPYC, Intel Xeon).", "levels of the glass in the DFT code, once with HSE06 and twice with dielectric-dependent PBE0, 6 runs (108 atoms): 497 to 1,147 s each on 16 vCPUs (Intel Xeon).", "melt and quench of the insulator on the channel with PET-MAD, 10 runs (276 atoms): 620 to 1,332 s each on 16 vCPUs (AMD EPYC, Intel Xeon).", "r²SCAN relaxation of the stack in the DFT code, 10 runs (372 atoms): 246 to 1,023 s each on 16 vCPUs (AMD EPYC, Intel Xeon)."]}